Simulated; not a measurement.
{"formula": "Sr5Cr2N6", "space_group": "C2/c", "property": "magnetic ordering temperature, exchange couplings and magnons", "method": {"name": "r²SCAN linear response, with a classical Monte Carlo", "program": "The DFT code and UppASD 6.0.2", "known_error": "On insulators it came within a fifth of the measured ordering temperature for 10 of 16 in our first test, but within a quarter for only 3 of 11 in a second, where it gave 0.5 to 5 times the measured one."}, "notes": ["The spins are turned slightly, with all the electrons free to relax, and the energy is mapped on E = −Σ J e·e over pairs of unit vectors, so a positive J favours parallel spins.", "The magnons are from linear spin-wave theory without anisotropy.", "The response is on a k-mesh of 75 points, with 272 empty bands and a smearing of 0.05 eV.", "The Curie–Weiss temperature is much rougher than an ordering temperature, and can have the wrong sign where couplings compete.", "A coupling's neighbours are the number of such pairs that an atom of its first site has, on average.", "With the same couplings, quantum spins S would have mean-field and Curie–Weiss temperatures (S + 1)/S times as large as these classical ones.", "For Cr, Mn, Fe and Ni, r²SCAN's couplings are about 1.1 to 1.7 times too strong (judging by Alaei et al., arXiv:2504.15764). Classical spins order too low, which partly hides that in the temperature.", "The remaining notes are on the crystal's structure and ground state.", "r²SCAN can choose the wrong magnetic order, or give one to a crystal that really has none."], "caution": "Some of these results are doubtful; see the notes after them.", "values": {"neel_temperature_K": 22, "mean_field_temperature_K": 499, "curie_weiss_temperature_K": -454, "model_keeps_the_order": true, "magnon_bandwidth_meV": 80, "fastest_magnon_speed_km_per_s": 36, "slowest_magnon_speed_km_per_s": 19, "mean_spins_with_what_they_induce_μB": {"Cr": 1.13}, "chief_couplings": [{"pair": "Cr–Cr", "distance_Å": 2.42, "neighbours": 1, "spins": "opposed", "J_meV": -123.9}, {"pair": "Cr–Cr", "distance_Å": 5.92, "neighbours": 2, "spins": "opposed", "J_meV": 1.3}, {"pair": "Cr–Cr", "distance_Å": 6.07, "neighbours": 4, "spins": "parallel", "J_meV": 0.9}]}, "structure": {"cell": {"a": 10.252, "b": 6.514, "c": 13.527, "beta": 101.35}, "sites": [["Sr", "4e", 0, 0.1128, 0.25], ["Sr", "8f", 0.0684, 0.2348, 0.9969], ["Sr", "8f", 0.1583, 0.4159, 0.7161], ["Cr", "8f", 0.2246, 0.3628, 0.4277], ["N", "8f", 0.0636, 0.4477, 0.3724], ["N", "8f", 0.1509, 0.0483, 0.6427], ["N", "8f", 0.2234, 0.0668, 0.436]], "relaxed_in": "r²SCAN", "starting_structure": "a calculated one from the Materials Project"}, "ground_state": {"method": "r²SCAN", "program": "dft", "energy_above_hull_meV_per_atom": 67, "magnetic_order": "antiferromagnetic"}, "notes_on_the_results": {"notes": ["In this calculation it is an insulator, with a gap of 0.28 eV. That is judged on a k-mesh, between whose points so narrow a gap may close.", "All of one atom's couplings add up to: Cr +129 meV. In such a sum each counts as positive where it favours this order. The model fades them out between 7 and 14 Å, and each sum is of the faded ones, though the chief couplings are given whole. In the model, parallel spins lie 123 meV per spin above this order, with the structure held.", "In the model this order is stable against every small turn, so no spiral, canting or other order lies lower.", "The remaining notes are on the crystal's structure and ground state.", "Calculated moments can open a gap as narrow as this crystal's in one that is really a metal, as r²SCAN's do in TaSe₂, though a real gap may also be wider."]}, "run_times": {"this_property": ["r²SCAN single point (26 atoms, 36 k-points, spin-polarised, light settings): 16 s on 16 vCPUs (AMD EPYC).", "r²SCAN single point with exchange couplings (26 atoms, 75 k-points, spin-polarised): 15 min on 16 vCPUs (AMD EPYC).", "UppASD, classical Heisenberg Monte Carlo temperature scan with the model's ground state and spin waves (4 spins and 212 couplings per cell, supercells of some thousands of spins): 21 s on 16 vCPUs (AMD EPYC).", "Together these used 4.2 vCPU-hours."]}}